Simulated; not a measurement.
{"formula": "BaLa2O4", "space_group": "Fd-3m", "property": "point defect", "of": {"defect": "Y on Ba's site"}, "method": {"name": "HSE06 supercell at one k-point, with the atoms held where r²SCAN left them after a search in PBEsol, and corrected for its size", "program": "VASP 6.6.1, with our DFT code for the band gap and the permittivities, and pydefect 0.10.1 for the correction"}, "notes": ["Charges from +1 to −1 were calculated, in a supercell of 56 atoms whose images lie 10.5 Å apart. There, at one mean-value k-point, away from Γ, VASP relaxed ten defect structures with PBEsol, and then, with r²SCAN, the best at each charge that the defect held. A relaxation stops, often at its first step in the second functional, once it is predicted to gain under 4 meV more in the first or 8 meV in the second, and that gain is counted. One that runs out of steps may have up to 50 meV left. The size correction (after Kumagai and Oba) uses a static permittivity of 18.3.", "Only the nearest neighbours are listed, so longer bonds may be left out.", "The remaining notes are on the crystal's structure and ground state.", "The gap in r²SCAN is typically 20 to 30% too narrow, by our tests."], "caution": "Some of these results are doubtful; see the notes after them.", "structure": {"origin_choice": 2, "cell": {"a": 10.492}, "sites": [["Ba", "8a", 0.125, 0.125, 0.125], ["La", "16d", 0.5, 0.5, 0.5], ["O", "32e", 0.2679, 0.2679, 0.2679]], "relaxed_in": "r²SCAN", "starting_structure": "a calculated one from the Materials Project"}, "values": {"host_band_gap_eV": 4.84, "stable_charges": [1, 0], "further_charges_may_be_stable": true, "transition_levels": [{"charges": "+1/0", "above_valence_band_eV": null, "below_conduction_band_eV": null}]}, "ground_state": {"method": "r²SCAN", "program": "our DFT code", "energy_above_hull_meV_per_atom": 22, "magnetic_order": "none"}, "notes_on_the_results": {"notes": ["VASP then ran HSE06 on three of the defect's structures and on the perfect cell, with the atoms held. Those are the states that were stable in r²SCAN or might become so, and the hybrid hasn't tested any other charge. The valence-band top is the perfect cell's highest level, moved by r²SCAN's step from its k-point to the true top, and the gap of 4.8 eV is HSE06's by our DFT code.", "As the Fermi level rises through the gap, the defect's charge goes from +1 to 0. (+1/0) isn't settled: at a charge of 0, not every starting structure settled in the search for a distortion that traps its electron. It isn't known whether the defect can turn negative.", "Counting from the valence-band top, the study from r²SCAN's energies, in the same gap, has (+1/0) not settled.", "At a charge of +1, it has 4 O at 2.23 Å, where Ba had 4 O at 2.60 Å.", "Much of the conduction-band bottom lies on La, whose 4f levels r²SCAN misplaces, so the defect's levels are less sure than usual.", "These further numbers aren't settled. By HSE06's own states, at +1, 0 and −1, (+1/0) lies 0.25 eV inside the conduction band. The energy of so spread an electron depends on the cell. At its one k-point, the perfect crystal's lowest empty level lies 0.48 eV above the conduction-band bottom, and the electron gains up to 0.11 eV by exchange with itself.", "HSE06 often makes so wide a gap too narrow, by a few tenths of an eV or, in the widest, by over 2 eV, so levels may lie further from one edge or both than is given, and one just inside the true gap may be missed.", "The remaining notes are on the crystal's structure and ground state.", "The crystal lies 22 meV per atom above another structure of this formula, one from the Materials Project in space group Pnma."], "on_the_method": {"known_error": "Twenty donors' levels were 0.13 eV from measured ones on average, but the eight deeper than 0.1 eV were 0.3 off and the worst 1.2."}}, "run_times": {"this_property": ["Our DFT code, r²SCAN single point (14 atoms, 3×3×3 k-mesh): 4 s on 4 vCPUs (Intel Xeon 6975P-C).", "Our DFT code, HSE06 single point with band energies (14 atoms, 16 k-points, bands at 1 k-point): 26 s on 16 vCPUs (AMD EPYC).", "Our DFT code, r²SCAN single point with band energies (14 atoms, 4×4×4 k-mesh, bands at 4 k-points): 9 s on 4 vCPUs (AMD EPYC).", "Our DFT code, r²SCAN DFPT Γ-point phonons, permittivity and Born charges with their ground state (14 atoms, 3×3×3 k-mesh, further k-points of its own for the field's response): 16 s on 16 vCPUs (AMD EPYC).", "pydefect, finite-size charge corrections, 19 runs: 2 to 5 s each on 4 vCPUs, summing to 51 s.", "Its runs, timed or not, include those on the perfect crystal, and the semilocal search for the defect's structures."]}}